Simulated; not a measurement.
{"formula": "Na2Ag2US4", "space_group": "C2/m", "property": "refractive index and optical absorption", "method": {"name": "r²SCAN by independent particles, moved to HSE06's gap, without excitons, local fields, phonons or spin–orbit coupling", "program": "dft", "known_error": "We have no test on magnets, and in our tests on 54 other crystals with direct gaps over 1.2 eV, it missed the refractive index measured below the gap by 3% on average."}, "notes": ["Spin–orbit coupling, which is left out, splits a partly filled f shell, and may change the gap and this spectrum markedly.", "The onsets share the error of HSE06's gap. We have no test on such magnets, and in our tests on four magnetic dioxides of actinides HSE06 missed the measured gap by 0.3 eV on average.", "Coordinates of k are in the reciprocal axes of the conventional cell.", "The remaining notes are on the crystal's structure and ground state.", "A partly filled 5f shell has several states in r²SCAN, and a calculation can end in one that is up to 0.1 eV per atom above the lowest, with another gap and another ranking of the magnetic orders.", "The ground state's moments on uranium are the spins alone, without the orbital moments that spin–orbit coupling brings. The real moments on uranium, and their order, may be quite different, or they may vanish.", "r²SCAN puts the filled 5f levels of uranium too high and the empty ones too low, so the real gap may be much wider than r²SCAN's.", "With spin–orbit coupling a gap in r²SCAN is usually too narrow, so it needn't be nearer the real one than the gap without.", "r²SCAN can choose the wrong magnetic order, or give one to a crystal that really has none."], "caution": "Some of these results are doubtful; see the notes after them.", "structure": {"cell": {"a": 14.998, "b": 4.048, "c": 7.588, "beta": 118.95}, "sites": [["Na", "4i", 0.1519, 0, 0.5465], ["Ag", "4i", 0.3256, 0, 0.0454], ["U", "2a", 0, 0, 0], ["S", "4i", 0.2078, 0, 0.2094], ["S", "4i", 0.486, 0, 0.7418]], "relaxed_in": "r²SCAN", "starting_structure": "a calculated one from the Alexandria database"}, "values": {"refractive_index_at_long_wavelengths": 2.28, "electronic_permittivity": 5.2, "refractive_index_at_589_nm": 2.41, "refractive_index_at_589_nm_by_polarisation": {"nearly perpendicular to the ab plane": 2.24, "at 6° from a": 2.48, "along b": 2.5}, "birefringence_at_long_wavelengths": 0.19, "birefringence_at_589_nm": 0.261, "abbe_number": null, "onset_of_direct_absorption_at_1_per_μm_eV": 2.7, "onset_above_band_gap_eV": 0.37, "onset_of_direct_absorption_at_10_per_μm_eV": 3.2, "direct_absorption_at_589_nm_per_μm": 0, "efficiency_of_an_ideal_solar_cell_0.5_μm_thick_by_direct_absorption_percent": 9.1}, "ground_state": {"method": "r²SCAN", "program": "dft", "energy_above_hull_meV_per_atom": 42, "magnetic_order": "ferromagnetic", "kind_of_order_is_decided_in_this_method": false}, "notes_on_the_results": {"notes": ["Every transition is moved up by 1.74 eV, which makes the least direct gap 2.39 eV, as in HSE06. The band gap in HSE06 is 2.34 eV, and without phonons nothing is absorbed between the two.", "The transition across r²SCAN's least direct gap, at the zone-boundary point k = (1, 0, 0), is forbidden or nearly so: its Kane energy 2|p|²/m is under 0.01 eV. The first transition at that point whose mean Kane energy is 1 eV or more lies 2.54 eV higher.", "Direct absorption that is under 1 per μm, but can still matter in a thick piece, begins at the least direct gap of 2.39 eV.", "Some polarisation reaches 1 per μm at 2.56 eV, and at 2.86 eV all of them do, a spread of 0.30 eV. The first polarisation lies along b and the last at 8° from c, 90° apart.", "Up to 9 eV, the mean ε₂, smoothed by 0.1 eV, has peaks of 2.3 at 3.3 eV, 5.8 at 6.0 eV and 6.2 at 8.1 eV.", "The mean index rises by 0.1418 from 656 to 486 nm, for an Abbe number of 9.9, which doesn't count, since the crystal absorbs at or near those wavelengths.", "Sunlight (AM1.5G) offers 8.4 mA/cm² above the band gap of 2.34 eV, of which a film 500 nm thick on a mirror, with no reflection at its front, absorbs 4.9 by direct transitions. With only the radiative loss of a perfect absorber with that gap, a film's efficiency would be 9.1%. That is as uncertain as the absorption near the edge.", "The shift exceeds the gap that it corrects, so the strength of the absorption near the edge is uncertain. Where that absorption is strong, the index is uncertain too, even at long wavelengths. In a magnet one shift for all transitions is crude, and those within an ion's own shell, which colour many such crystals, are missing. With uranium, spin–orbit coupling could lower the edge by anything from almost nothing to about 1.2 eV, and no value from this spectrum is corrected for that. If p, d or f levels of uranium form a band edge, spin–orbit coupling mixes them, which can brighten a weak or forbidden transition, though not one that parity forbids, and can shrink the spread between polarisations. r²SCAN misplaces the f levels of uranium, so the transitions from or to them are unreliable.", "The remaining notes are on the crystal's structure and ground state.", "The magnetic order is undecided, since the lowest states are too close to rank with confidence.", "The magnetic order is in doubt, since the runs that ranked the orders may have filled the orbitals differently."]}, "run_times": {"this_property": ["HSE06 single point with band energies, 2 runs (9 atoms, 45 k-points, bands at 6 k-points, spin-polarised): 4.1 to 15 min each on 16 vCPUs (Intel Xeon).", "PBEsol+U single point, 3 runs (9 atoms, 16 k-points, spin-polarised): 9 to 88 s each on 4 vCPUs (Intel Xeon), summing to 1.9 min.", "PBEsol+U search for the lowest filling of the orbitals (9 atoms, 16 k-points, spin-polarised, light settings): 4.2 min on 4 vCPUs (Intel Xeon).", "r²SCAN single point with independent-particle optics, 2 runs (9 atoms, 200 k-points, spin-polarised): 57 s (1 k-point for the optics, 26 empty bands) and 5.0 min (51 empty bands, k·p interpolation between the k-points) on 16 vCPUs (Intel Xeon).", "Together these used 7.2 vCPU-hours."]}}